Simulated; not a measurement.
{"formula": "LaZnGeF", "space_group": "P4/nmm", "property": "optical response and colour of a metal", "method": {"name": "r²SCAN", "program": "dft", "known_error": "In our tests on 21 metals, its reflectance near 633 nm missed the measured one by 4 percentage points in the median, but by 19 to 28 in copper, TiN and AuAl₂, and in an earlier test by 38 in VN."}, "notes": ["The spectrum is that of independent particles, without local fields or spin–orbit coupling. The free electrons' damping isn't calculated, but taken as 0.1 eV. The transitions between bands are smeared by 0.1 eV, and their lifetimes, which would smooth peaks and dips, are left out.", "A reflectance is a flat surface's at normal incidence, and the colour is that of its mirror reflection in daylight. They and ε are means over polarisations. The film is free-standing and has that mean ε, and the sunlight is AM1.5G. The sphere is far smaller than the wavelength, and a value for a range is a mean over photon energy.", "r²SCAN misplaces the f levels of La, so the transitions from or to them are unreliable.", "The lowest plasmon is taken as the first energy at which ε₁ rises through zero with an ε₂ under 2, or under 5 if that zero is sharp. The strongest peak of energy loss can lie far higher. Over 8 eV ε₁ often grazes zero, so the plasmon can be many eV wide, and another zero could have counted. Its energy hasn't been tested against measurement."], "caution": "The crystal's structure or ground state is in some doubt; see the notes after the results.", "values": {"unscreened_plasma_energy_of_free_electrons_eV": 1.74, "least_unscreened_plasma_energy_over_polarisations_eV": 0.45, "polarisation_of_plasmon_and_onset": "across c", "lowest_plasmon_eV": 13.32, "interband_onset_eV": null, "reflectance_percent": {"450 nm": 48, "550 nm": 49, "633 nm": 44, "650 nm": 43}, "permittivity_at_633_nm": {"ε1": 19, "ε2": 11}, "interband_ε2": {"0.5 eV": 6.3, "0.75 eV": 3.7, "1 eV": 3.1, "1.25 eV": 5.0, "1.5 eV": 8.6, "2 eV": 12, "3 eV": 16, "5 eV": 7.9}, "colour_CIELAB": {"L*": 75, "a*": -2, "b*": 0, "C*": 2}, "sunlight_absorbed_by_an_opaque_piece_percent": 58, "daylight_through_a_10_nm_film_percent": 23, "width_of_hyperbolic_range_eV": 0.0, "absorption_of_a_small_sphere_in_water_um2_per_um3": {"400 to 700 nm": 9.2, "700 to 1350 nm": 2.1}, "mean_interband_ε2_from_800_to_2500_nm": 5.1}, "structure": {"origin_choice": 2, "cell": {"a": 4.084, "c": 8.804}, "sites": [["La", "2c", 0.25, 0.25, 0.3193], ["Zn", "2a", 0.75, 0.25, 0], ["Ge", "2c", 0.25, 0.25, 0.8218], ["F", "2b", 0.75, 0.25, 0.5]], "relaxed_in": "r²SCAN", "starting_structure": "a calculated one from the Alexandria database"}, "ground_state": {"method": "r²SCAN", "program": "dft", "energy_above_hull_meV_per_atom": 0, "magnetic_order": "none"}, "notes_on_the_results": {"notes": ["The free electrons' plasma energy is 1.74 eV (2.1 across c and 0.5 along c). The plasmon is given for light polarised across c, where the crystal conducts best. That polarisation's ε₁ first rises through zero at 0.55 eV, but with an ε₂ of 11 that is too damped to count as a plasmon. The lowest zero that is sharp, or has little loss, is the plasmon at 13.32 eV.", "Up to 8 eV, the mean ε₂ of the transitions between bands has a local peak of 19 at 2.3 eV. For light polarised across c, the ε₂ of the transitions between bands is already over 1 at 0.3 eV, the lowest energy that is looked at, so no onset is given. A clear window, in which it stays under 1 just above the plasmon, is looked for only where the plasmon lies under 5 eV.", "At 633 nm, depending on the polarisation, it reflects 45% across c and 41% along c, a contrast of 3 points by the unrounded values.", "The absorption of a small sphere of it in water has no strong, clear peak between 0.5 and 5 eV, but rises to 66 μm² per μm³ by 5 eV. The sphere's plasmon needs ε₁ near −3.5 and a small ε₂.", "From 3.67 eV to 4.45 eV, ε₁ is negative for one polarisation and positive for another, and that is the widest of several such stretches. But to count as hyperbolic it has to be larger in size than ε₂ in both, and no such range is 0.05 eV wide. Within that stretch it comes nearest at 4.20 eV, where ε is −4.6 + 12i across c and 2.1 + 11i along c.", "The remaining notes are on the crystal's structure and ground state.", "The ground state's bands, in r²SCAN, touch or overlap only slightly, and that functional can close a real gap."]}, "run_times": {"this_property": ["r²SCAN single point with independent-particle optics (8 atoms, 384 k-points, 192-point k-mesh for the optics, 113 bands, k·p interpolation between the k-points): 51 s on 4 vCPUs (AMD EPYC)."]}}